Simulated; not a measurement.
{"formula": "Rb3SrNp2O9", "space_group": "P-3m1", "property": "band gap", "method": {"name": "HSE06, without phonons or spin–orbit coupling", "program": "dft", "known_error": "We have no test on such magnets, and in our tests on four magnetic dioxides of actinides HSE06 missed the measured gap by 0.3 eV on average."}, "notes": ["HSE06 with spin–orbit coupling isn't set up here for magnets.", "Spin–orbit coupling, which is left out, splits a partly filled f shell, and may change this gap markedly.", "The remaining notes are on the crystal's structure and ground state.", "A partly filled 5f shell has several states in r²SCAN, and a calculation can end in one that is up to 0.1 eV per atom above the lowest, with another gap and another ranking of the magnetic orders.", "The ground state's moments on neptunium are the spins alone, without the orbital moments that spin–orbit coupling brings. The real moments on neptunium, and their order, may be quite different, or they may vanish.", "r²SCAN can give a metal moments that are too large, or that the real one lacks, and can choose the wrong order."], "caution": "Some of these results are doubtful; see the notes after them.", "structure": {"cell": {"a": 6.189, "c": 7.622}, "sites": [["Rb", "1a", 0, 0, 0], ["Rb", "2d", "1/3", "2/3", 0.3406], ["Sr", "1b", 0, 0, 0.5], ["Np", "2d", "1/3", "2/3", 0.843], ["O", "3e", 0.5, 0, 0], ["O", "6i", 0.184, 0.816, 0.6947]], "relaxed_in": "r²SCAN", "starting_structure": "a calculated one from the Alexandria database"}, "values": {"band_gap_eV": 2.38, "gap_type": "indirect", "valence_top_at": "K", "conduction_bottom_at": "A", "least_direct_gap_eV": 2.42, "least_direct_gap_at": "A", "band_gap_with_spin_orbit_eV": null, "sizes_of_the_largest_moments_within_atomic_spheres_μB": {"Np": 0.99}}, "ground_state": {"method": "r²SCAN", "program": "dft", "energy_above_hull_meV_per_atom": 51, "band_gap_eV": 0.0, "band_gap_with_spin_orbit_eV": 0.0, "magnetic_order": "antiferromagnetic"}, "notes_on_the_results": {"notes": ["HSE06's run for the gap ends with other moments than the ground state's: the net moment per formula unit goes from 0.00 to 1.00 μB.", "The structure was relaxed as a metal's, since r²SCAN leaves it no gap.", "The remaining notes are on the crystal's structure and ground state.", "The ground state's Fermi level lies less than 0.1 eV above a gap of about 0.8 eV, with 1 electron between them for every 15 atoms, and less than 0.1 eV below a gap of about 1.4 eV, with 1 hole between them for every 15 atoms. r²SCAN puts the filled 5f levels of neptunium too high and the empty ones too low, which can close a gap. Such salts are usually insulators, so the real crystal may well have a gap."]}, "run_times": {"this_property": ["HSE06 single point with band energies, 4 runs (15 atoms, 72 k-points, spin-polarised): from 4.9 min (bands at 2 k-points) to 12 min (bands at 15 k-points) on 16 vCPUs, summing to 32 min.", "HSE06 single point with band energies (15 atoms, 72 k-points, bands at 2 k-points, spin-polarised): 2.8 min on 32 vCPUs (Intel Xeon).", "PBEsol+U single point, 2 runs (15 atoms, 18 k-points, spin-polarised): 10 to 23 s each on 4 vCPUs.", "PBEsol+U search for the lowest filling of the orbitals (15 atoms, 18 k-points, spin-polarised, light settings): 18 s on 4 vCPUs (Intel Xeon).", "Together these used 10 vCPU-hours."]}}